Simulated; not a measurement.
{"film": "amorphous La₂Si₂O₇", "guest": "Re", "charge": "+2", "method": "Plane-wave PAW DFT in our DFT code, at Γ, in fixed periodic cells with one added atom of the guest. Many starts were proposed by a learned potential, and r²SCAN found every structure here, with a cutoff of 330 eV, coarse grids and a held total spin. Energies are single points at those structures, with a free spin and the program's search for lower electronic states, in r²SCAN, r²SCAN+rVV10 and PBEsol at 570 eV, and in HSE06 and DD-PBE0 at 510 eV. (The cutoffs are smooth, and the program's warnings quote their upper ends, 10% higher.) Another method may prefer another site, spin or path than r²SCAN's. DD-PBE0 is PBE0 with 1/ε∞ of exact exchange, here 0.31. A full shell with a wide gap was tested for a magnetic state only in r²SCAN. There is no spin–orbit coupling, and no thermal or zero-point term. A cell's highest filled and lowest empty Kohn–Sham levels are given where they lie at the guest, shifted for its images, which can put them outside the gap.", "cells": "The film is modelled by 6 periodic cells, with no surface, which were chosen from 8 for a low energy, a wide gap and few dangling bonds. First the learned potential PET-MAD-S 1.6 quenched them from the melt at a median rate of about 70 K/ps, with springs to keep hot anions from pairing. r²SCAN, in an earlier build of our DFT code, then aged each by keeping whichever of over 100 local disturbances lowered it, and r²SCAN+rVV10 relaxed it to zero stress. This record uses 2 of them.", "check_against_measurements": "This film and charge haven't been checked. In the method's main check, which it missed, singly charged ions' barriers in SiO₂ and As₂Se₃ were about a quarter too low. Six looser comparisons were from 56% too low to 31% too high, and four disputed or doubtful measurements were missed by factors of 2 to 9.", "known_errors": "Cells' barriers scatter by a median 21% of their mean. A missed chain leaves a barrier too high, and a missed site too low. Searched twice as hard from another seed, 11 barriers under 2.8 eV moved by a mean of 7% (37% at worst). Higher ones are usually too high: 11 moved by a mean of 12% (39% at worst), mostly downwards. The RPA, at r²SCAN's structures, differed from 113 full shells' barriers by a mean of 4%, and VASP's r²SCAN from 14 barriers by 1%. In cells four times as large, 9 barriers at charge +1 moved by a mean of 1.4%, and 3 other saddles weren't found again. Real films have rarer and deeper traps, and other defects, than a few small cells do.", "film_alone": {"atoms_in_a_cell": {"La": 20, "O": 70, "Si": 20}, "density_g_per_cm3": 4.71, "r²SCAN_permittivity_at_Γ_as_a_median_of_three_cells": {"static": 13.55, "optical": 3.24}, "gap_at_Γ_eV": {"r²SCAN": 4.78, "r²SCAN+rVV10": 4.72, "PBEsol": 4.19, "HSE06": 6.01, "DD-PBE0": 7.32}}, "definitions": "A cell's barrier is the highest top on the lowest chain of hops found that takes the guest from its lowest site to a site at least 10 Å away, and counts from the lowest site. The search, in r²SCAN, pulled the guest from the low sites in many directions, ran elastic bands between some of them, converged the saddles that mattered, and relaxed to both sides of each. The other methods were run only at the first site and r²SCAN's one or two highest tops, so they can miss their own highest. It's that atom's own barrier, with no field and no other defect. The charge is the whole cell's, and the barrier has no correction for its images. The film's strain energy is that of its atoms as they stand, with the guest taken away, over the untouched film. Its lasting change compares the last site with the first, each emptied and relaxed. Two of the film's atoms count as bonded up to 0.33 Å over their covalent radii's sum, unless both are Si, Ge, B or P and they share two or more N, O or C neighbours. A bond is listed as broken or made only if their distance also changes by over 0.5 Å, and a metal's contacts with metals, Si or Ge aren't listed.", "this_charge's_mean_energy_over_the_stablest_at_mid-gap_eV": {"r²SCAN": 0.44, "HSE06": 0.59}, "mean_barrier_eV": {"r²SCAN": 3.27, "r²SCAN+rVV10": 3.25, "PBEsol": 2.88, "HSE06": 3.35, "DD-PBE0": 3.44}, "methods_spread_percent_of_r²SCAN's": 17, "methods_agree_on_the_cells'_order": true, "rates": {"about": "log₁₀ of the rate a second of such a move, from each method's mean barrier, with an assumed prefactor of 10¹³ a second, no field, and the film and the charge unchanged. An error of 0.2 eV is 1.5 powers of ten at 400 °C.", "100 °C": {"r²SCAN": -31.2, "r²SCAN+rVV10": -30.9, "PBEsol": -25.9, "HSE06": -32.2, "DD-PBE0": -33.5, "r²SCAN's_slowest_and_fastest_cells": [-35.7, -26.6]}, "400 °C": {"r²SCAN": -11.5, "r²SCAN+rVV10": -11.3, "PBEsol": -8.6, "HSE06": -12.1, "DD-PBE0": -12.8, "r²SCAN's_slowest_and_fastest_cells": [-14.0, -8.9]}}, "by_cell": {"cell 1": {"search": "19 paths that a learned potential proposed, 1136 pulls and 38 bands met 712 sites and 117 converged saddles, in 57,976 force calls, of which the last 9,623 gained little or nothing. It had gone on from a lower site that was found after it first ended.", "barrier_eV": {"r²SCAN": 3.61, "r²SCAN+rVV10": 3.62, "PBEsol": 3.18, "HSE06": 3.61, "DD-PBE0": 3.72}, "r²SCAN": {"lowest_site": {"film's_bonds_changed": {"broken": {"La–O": 32}, "made": {"La–O": 35}}, "neighbours_Å": "O 2.00, O 2.00, O 2.06, O 2.09", "guest's_Bader_charge_e": 1.35, "cell's_moment_μB": 3.0, "guest's_Hirshfeld_moment_μB": 2.36, "highest_filled_level": {"over_the_film's_valence_edge_eV": 2.28, "share_on_the_guest": 0.62}, "lowest_empty_level": {"over_the_film's_valence_edge_eV": 4.15, "share_on_the_guest": 0.54}, "film's_strain_energy_eV": 4.18, "atoms_within_3.6_Å_of_the_guest_xyz": "O -0.13 1.71 1.03; O 0.06 -1.72 -1.02; O -1.68 -0.56 1.05; O 1.89 0.43 -0.79; La -1.66 -0.93 -2.47; O 1.11 -2.18 1.94; La -0.29 -0.47 3.16; Si 3.29 0.54 0.02; O 2.92 0.33 1.59; Si -2.69 -1.85 0.80; Si -1.17 2.65 1.86; La 1.93 -1.61 -2.50; O 0.42 -0.07 -3.53; O 0.06 3.21 -1.59"}, "highest_top": {"distance_from_the_lowest_site_Å": 7.8, "film's_bonds_changed_since_then": {"broken": {"La–O": 10}, "made": {"La–O": 10, "Si–O": 1}}, "neighbours_Å": "O 1.84, O 2.01, O 2.08, O 2.76, La 2.91", "guest's_Bader_charge_e": 1.17, "cell's_moment_μB": 3.0, "guest's_Hirshfeld_moment_μB": 2.3, "highest_filled_level": {"over_the_film's_valence_edge_eV": 2.02, "share_on_the_guest": 0.56}, "lowest_empty_level": {"over_the_film's_valence_edge_eV": 3.47, "share_on_the_guest": 0.65}, "film's_strain_energy_eV": 5.71}, "hops": [{"neighbours_at_the_top_Å": "O 1.92, O 2.02, O 2.08, O 2.60", "guest_moves_Å": 1.5, "film's_largest_move_Å": 1.3, "lesser_sites_passed": 1}, {"neighbours_at_the_top_Å": "O 1.87, O 2.06, O 2.07, O 2.71", "guest_moves_Å": 3.0, "film's_largest_move_Å": 1.7, "lesser_sites_passed": 3}, {"neighbours_there_Å": "O 1.87, O 2.00, O 2.07, O 2.12, La 3.12, La 3.80", "guest_moves_Å": 1.5, "film's_largest_move_Å": 1.8, "lesser_sites_passed": 3}, {"neighbours_at_the_top_Å": "O 1.83, O 2.02, O 2.02, O 2.66, La 3.08", "guest_moves_Å": 0.0, "film's_largest_move_Å": 1.3, "lesser_sites_passed": 1}, {"neighbours_at_the_top_Å": "O 1.84, O 2.01, O 2.08, O 2.76, La 2.91", "neighbours_there_Å": "O 1.93, O 2.07, O 2.09, O 2.10, O 2.68, La 2.86, La 2.94", "guest_moves_Å": 3.7, "film's_largest_move_Å": 4.1, "lesser_sites_passed": 5}, {"top_is": "the highest point of a pull or a band, as no saddle converged", "neighbours_at_the_top_Å": "O 1.90, O 1.94, O 2.14, O 2.75, La 3.10", "neighbours_there_Å": "O 1.93, O 2.05, O 2.09, O 2.17", "guest_moves_Å": 1.0, "film's_largest_move_Å": 1.1}], "film's_bonds_changed_at_the_end": {"broken": {"La–O": 13}, "made": {"La–O": 14}}, "lasting_change_in_the_film_eV": 1.35}}, "cell 2": {"search": "17 paths that a learned potential proposed, 752 pulls (26 of them drawing together atoms of the film that had lost a bond) and 27 bands met 567 sites and 120 converged saddles, in 41,425 force calls, of which the last 7,352 gained little or nothing. It had gone on from a lower site that was found after it first ended.", "barrier_eV": {"r²SCAN": 2.93, "r²SCAN+rVV10": 2.89, "PBEsol": 2.58, "HSE06": 3.09, "DD-PBE0": 3.16}, "r²SCAN": {"lowest_site": {"film's_bonds_changed": {"broken": {"La–O": 27, "Si–O": 3}, "made": {"La–O": 26, "Si–O": 3}}, "guest's_Bader_charge_e": 1.31, "cell's_moment_μB": 3.0, "guest's_Hirshfeld_moment_μB": 2.33, "highest_filled_level": {"over_the_film's_valence_edge_eV": 2.54, "share_on_the_guest": 0.6}, "lowest_empty_level": {"over_the_film's_valence_edge_eV": 4.09, "share_on_the_guest": 0.55}, "film's_strain_energy_eV": 4.04}, "highest_top": {"distance_from_the_lowest_site_Å": 3.0, "film's_bonds_changed_since_then": {"broken": {"La–O": 8}, "made": {"La–O": 12}}, "neighbours_Å": "O 1.89, O 2.25, O 2.27, O 2.27, O 2.45, La 2.98", "guest's_Bader_charge_e": 1.28, "cell's_moment_μB": 3.0, "guest's_Hirshfeld_moment_μB": 2.14, "highest_filled_level": {"over_the_film's_valence_edge_eV": 2.66, "share_on_the_guest": 0.53}, "lowest_empty_level": {"over_the_film's_valence_edge_eV": 3.8, "share_on_the_guest": 0.52}, "film's_strain_energy_eV": 5.5}, "hops": [{"top_eV": 2.93, "neighbours_at_the_top_Å": "O 1.89, O 2.25, O 2.27, O 2.27, O 2.45, La 2.98", "next_site_eV": 1.09, "neighbours_there_Å": "O 1.90, O 2.04, O 2.04, O 2.06, La 3.55", "guest_moves_Å": 4.0, "film's_largest_move_Å": 4.3, "lesser_sites_passed": 3}, {"top_eV": 2.91, "next_site_eV": 1.55, "neighbours_there_Å": "O 1.92, O 2.02, O 2.13, O 2.14, La 3.05", "guest_moves_Å": 3.4, "film's_largest_move_Å": 2.4, "lesser_sites_passed": 3}, {"top_eV": 2.9, "neighbours_at_the_top_Å": "O 1.84, O 1.97, O 2.07, La 3.06, La 3.53", "next_site_eV": 1.38, "guest_moves_Å": 2.8, "film's_largest_move_Å": 3.0, "lesser_sites_passed": 2}, {"top_eV": 2.66, "neighbours_at_the_top_Å": "O 1.92, O 2.00, O 2.08, O 2.12", "next_site_eV": 1.93, "guest_moves_Å": 0.1, "film's_largest_move_Å": 1.2, "lesser_sites_passed": 1}, {"top_eV": 2.73, "neighbours_at_the_top_Å": "O 1.90, O 1.97, O 1.99", "next_site_eV": 1.41, "neighbours_there_Å": "O 1.89, O 1.98, O 2.12, O 2.13, Si 2.51", "guest_moves_Å": 2.5, "film's_largest_move_Å": 3.7, "lesser_sites_passed": 2}, {"top_eV": 2.58, "top_is": "the highest point of a pull or a band, as no saddle converged", "neighbours_at_the_top_Å": "O 1.85, O 1.86, O 2.27, Si 2.51, O 2.71", "next_site_eV": 1.25, "neighbours_there_Å": "O 1.84, O 1.98, O 2.07, O 2.72", "guest_moves_Å": 1.1, "film's_largest_move_Å": 1.1}], "film's_bonds_changed_at_the_end": {"broken": {"La–O": 9, "Si–O": 2}, "made": {"La–O": 9, "Si–O": 2}}, "lasting_change_in_the_film_eV": 0.52}}}, "doubts": ["Some of these results are doubtful; see the notes after them."], "notes_on_the_results": {"doubts": ["In cell 1 the guest leaves the film damaged, so a lower way probably exists, which may be a collective one."]}, "run_times": ["further relaxations at one charge, in r²SCAN at the searches' cutoff, in our DFT code, 2 runs (111 atoms): 213 to 232 s each on one H100.", "a stretch of the search for hops, in r²SCAN at the searches' cutoff, in our DFT code, 12 runs (111 atoms): 377 to 4,261 s each on one H100.", "searches for saddles and their ends with a learned potential, and not DFT, 8 runs (111 atoms): 366 to 792 s each on one shared H100.", "saddles from proposed paths, in r²SCAN at the searches' cutoff, in our DFT code, 4 runs (111 atoms): 449 to 644 s each on one H100.", "bands that could complete a lower chain, in r²SCAN at the searches' cutoff, in our DFT code, 4 runs (111 atoms): 123 to 156 s each on one H100.", "relaxations of the film with the guest taken out, in r²SCAN at the searches' cutoff, in our DFT code, 4 runs (110 atoms): 291 to 952 s each on 4 vCPUs (AMD EPYC 9755).", "single points in r²SCAN, with the search for lower states, in our DFT code, 10 runs (110 to 111 atoms): 157 to 2,018 s each on 8 vCPUs (AMD EPYC 9755).", "single points in r²SCAN, then r²SCAN+rVV10, then PBEsol, with the search for lower states, in our DFT code, 5 runs (111 atoms): 338 to 1,059 s each on 8 vCPUs (AMD EPYC 9755).", "single points in HSE06, then DD-PBE0, with the search for lower states, in our DFT code, 5 runs (111 atoms): 63 to 78 s each on one H100."]}